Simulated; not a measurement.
{"formula": "Eu2VO4", "space_group": "C2/m", "property": "magnetic moments under pressure", "method": {"name": "r²SCAN+U (U = 1 eV on V), from cells of slightly less and more volume with the shape and atoms relaxed, at 0 K", "program": "dft", "known_error": "In our tests of r²SCAN on three strongly magnetic metals, the net moment's fall with pressure was within 12% of the measured one in two of them, but three times too small in YFe₂, and in 29 crystals whose d ln m/d ln V was 1 or more, another meta-GGA found no magnetic order in half, and typically differed by a factor of two in the rest."}, "notes": ["The remaining notes are on the crystal's structure and ground state.", "r²SCAN can make the volume of a compound of divalent Eu 5% too small.", "r²SCAN+U can choose the wrong magnetic order, or give one to a crystal that really has none.", "With a U, an order of the d orbitals can distort a crystal far more than it really does."], "caution": "Some of these results are doubtful; see the notes after them.", "structure": {"cell": {"a": 13.006, "b": 3.769, "c": 3.855, "beta": 106.98}, "sites": [["Eu", "4i", 0.3555, 0, 0.3544], ["V", "2a", 0, 0, 0], ["O", "2b", 0, 0.5, 0], ["O", "2c", 0, 0, 0.5], ["O", "4i", 0.1677, 0, 0.1689]], "relaxed_in": "r²SCAN+U (U = 1 eV on V)", "starting_structure": "a measured one from the Crystallography Open Database"}, "values": {"log_moment_slope_with_log_volume": null, "hydrostatic_bulk_modulus_GPa": null}, "ground_state": {"method": "r²SCAN+U", "program": "dft", "energy_above_hull_meV_per_atom": 0, "magnetic_order": "ferromagnetic", "kind_of_order_is_decided_in_this_method": false}, "notes_on_the_results": {"notes": ["Under pressure no slope is given, since this state's structure is not its own minimum.", "Its elastic constants didn't settle whether the structure is mechanically stable, and these results are for it with its symmetry kept.", "The remaining notes are on the crystal's structure and ground state.", "The crystal's structure is within 0.1 Å of space group I4/mmm.", "The crystal's relaxation began in space group I4/mmm with 7 atoms in the primitive cell, and didn't keep that symmetry.", "Learned potentials relaxed some other structures of this formula and put them higher, and DFT didn't calculate them, so one may still be lower.", "The lowest calculated mixture of competing phases rests on the fitted energy of V, with which that metal's compounds are usually off by 0.1 eV for each of its atoms, and seldom by over 0.3. Alloys and other metal-rich compounds of V are left out in r²SCAN+U, and one of them might lower the mixture.", "The magnetic order is undecided, since an order that lay near or below parallel spins in rougher runs has no final run on this structure.", "Relaxing the crystal in its magnetic order failed or led to another order, so its structure is not its own minimum.", "r²SCAN puts europium's filled 4f states too high, which often closes a gap, and then makes its magnetic order unreliable. In that functional the crystal's electrons nearly fill whole bands, so the real one may well be a semiconductor."]}}